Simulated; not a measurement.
{"formula": "Cu2MgSiTe3S", "space_group": "Cm", "property": "piezoelectric response", "method": {"name": "r²SCAN+rVV10, from the Berry phases and stresses of strained cells, the Born charges and the vibrations at Γ, at 0 K, with the response to a field in r²SCAN", "program": "dft", "known_error": "In our tests of r²SCAN on three crystals like wurtzite, d₃₃ was 2 to 20% from the measured one, and a soft crystal's coefficients, or those whose electrons' and atoms' parts largely cancel, can be much further off."}, "notes": ["The coefficients are the independent ones of one domain, in Voigt's notation, with x along a and y in the plane of a and b. e is for a held strain, and d for a free crystal.", "The values leave out spin–orbit coupling.", "The remaining notes are on the crystal's structure and ground state.", "r²SCAN+rVV10 puts Cu's and Ag's filled d levels too high, so such a compound's gap is typically 0.6 to 1.1 eV too narrow, and can close."], "structure": {"cell": {"a": 8.384, "b": 8.391, "c": 6.968, "beta": 125.8}, "sites": [["Cu", "4b", 0, 0.225, 0], ["Mg", "2a", 0.4545, 0, 0.4455], ["Si", "2a", 0.0048, 0, 0.4664], ["Te", "2a", 0.6314, 0, 0.2041], ["Te", "4b", 0.1253, 0.2365, 0.7413], ["S", "2a", 0.0916, 0, 0.2256]], "relaxed_in": "r²SCAN+rVV10", "starting_structure": "a calculated one from the Open Quantum Materials Database"}, "values": {"largest_longitudinal_e_C_per_m2": 0.17, "largest_longitudinal_d_pC_per_N": 2.9, "largest_shear_d_pC_per_N": 5.9, "size_of_hydrostatic_d_pC_per_N": 1.1, "largest_longitudinal_g_mV_m_per_N": 31.0, "largest_thickness_coupling_k2_percent": 0.3, "largest_shear_thickness_coupling_k2_percent": 0.6, "largest_clamped_film_e31f_C_per_m2": 0.15, "largest_harvesting_figure_GPa": 0.2, "e_C_per_m2": {"e11": -0.05, "e12": 0.0, "e13": 0.0, "e15": -0.02, "e24": 0.13, "e26": 0.06, "e31": -0.05, "e32": 0.09, "e33": 0.12, "e35": 0.03}, "d_pC_per_N": {"d11": -0.8, "d12": 0.0, "d13": 0.5, "d15": -0.7, "d24": 4.2, "d26": 4.1, "d31": -2.0, "d32": 0.2, "d33": 2.8, "d35": 1.1}, "elastic_constants_GPa": {"C11": 103, "C12": 34.2, "C13": 51.8, "C22": 97.8, "C23": 47.7, "C33": 76.1, "C44": 33.0, "C55": 33.7, "C66": 15.6, "C15": -0.1, "C25": -0.1, "C35": -1.2, "C46": -1.6}}, "ground_state": {"method": "r²SCAN+rVV10", "program": "dft", "energy_above_hull_meV_per_atom": 87, "magnetic_order": "none"}, "notes_on_the_results": {"notes": ["The longitudinal e is largest in size along (x, y, z) = (0.13, 0.71, 0.69), at +0.17 C/m². Of that, −0.42 comes from the electrons with the atoms held, and +0.59 from the atoms' shifts.", "A plate's most nearly longitudinal thickness vibration has a coupling k² of up to 0.3%, with the plate's normal along (x, y, z) = (0.16, 0.67, 0.73). Along it, the static permittivity with the cell held is 10.6, and the stiffness against stretching is 98 GPa. A shear thickness vibration's k² is up to 0.6%, with the normal along (x, y, z) = (−0.27, 0.87, 0.41). Its motion is along (x, y, z) = (0.83, −0.10, 0.55), with an e of 0.10 C/m² in size and a stiffness at zero field of 19.1 GPa. The static permittivity along that normal is 10.7.", "In a film that its substrate holds in the plane, the transverse coefficient e₃₁,f, which is the charge on its faces for a stretch in the plane, is up to 0.15 C/m² in size, with the film's normal along (x, y, z) = (0.18, 0.80, 0.57). With that normal, e₃₁,f is −0.15 C/m² for a stretch along (x, y, z) = (0.88, −0.39, 0.26), against −0.07 for one across that. Of the −0.15, +0.42 comes from the electrons with the atoms held, and −0.57 from the atoms' shifts. The harvesting figure e₃₁,f²/ε is up to 0.2 GPa, with the normal along (x, y, z) = (0.18, 0.80, 0.57), where the film's relative permittivity is 10.7.", "In size, the largest longitudinal d is 2.9 pC/N, along (x, y, z) = (0.16, 0.51, 0.84). The largest voltage coefficient g of a plate with electrodes on its faces, which is d over the free crystal's permittivity, both along its normal, is 31.0 mV m/N, along (x, y, z) = (0.17, 0.51, 0.84). The largest shear coefficient of any cut is 5.9 pC/N in size, with the field along b, and the shear in a plane that contains the field. The hydrostatic coefficient, which is the polarisation that an equal pressure on all sides gives, is 1.1 pC/N in size."]}, "run_times": {"this_property": ["r²SCAN+rVV10 finite-difference Γ-point phonons with their ground state (8 atoms, 120 k-points): 99 s on 16 vCPUs (AMD EPYC).", "r²SCAN DFPT permittivity and Born charges with their ground state (8 atoms, 120 k-points, further k-points of its own for the field's response): 58 s on 16 vCPUs (AMD EPYC).", "r²SCAN+rVV10 single point with Berry-phase polarisation, 5 runs (8 atoms, 180 k-points): 84 to 94 s each on 4 vCPUs (AMD EPYC), summing to 7.4 min.", "r²SCAN+rVV10 single point with Berry-phase polarisation, 4 runs (8 atoms, 180 k-points): 40 to 50 s each on 16 vCPUs (AMD EPYC), summing to 3.0 min.", "Together these used 2.0 vCPU-hours."]}}